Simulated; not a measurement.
{"formula": "Ce3NS3", "space_group": "Pnma", "property": "surface energy and work function", "of": {"face": "(0 0 1)", "termination": "half a plane of S, with S at 1.39 Å, Ce at 1.65 Å, Ce at 1.73 Å, Ce at 1.96 Å, NS at 2.62 Å, NS at 3.89 Å, Ce at 4.56 Å, Ce at 4.79 Å, Ce at 4.87 Å, S at 5.12 Å, 2 S at 6.53 Å and S at 7.94 Å beneath it as cut"}, "method": {"name": "r²SCAN on a slab", "program": "dft"}, "notes": ["The cut leaves half of one plane on each side, and a face that ends in a whole plane can have very different values.", "The slab is bare and stoichiometric. A learned potential (PET-OMat) chose its cut and starting positions, from which r²SCAN relaxed it.", "The remaining notes are on the crystal's structure and ground state.", "r²SCAN leaves the 4f electron of trivalent Ce at the Fermi level, which can make an insulator a metal. A partly filled 4f shell has several states in r²SCAN, and a calculation can end in one that is up to 0.1 eV per atom above the lowest.", "r²SCAN can give a metal moments that are too large, or that the real one lacks, and can choose the wrong order."], "caution": "Some of these results are doubtful; see the notes after them.", "structure": {"cell": {"a": 12.252, "b": 4.061, "c": 13.082}, "sites": [["Ce", "4c", 0.0394, 0.25, 0.1507], ["Ce", "4c", 0.0847, 0.25, 0.6268], ["Ce", "4c", 0.2242, 0.25, 0.8668], ["N", "4c", 0.0485, 0.25, 0.7976], ["S", "4c", 0.0812, 0.25, 0.3924], ["S", "4c", 0.2705, 0.25, 0.2003], ["S", "4c", 0.3623, 0.25, 0.499]], "relaxed_in": "r²SCAN", "starting_structure": "a calculated one from the Materials Project", "slab": {"atoms": 28, "thickness_A": 13.1, "surface_cell": {"a": 4.06, "b": 12.25, "gamma": 90.0}}}, "values": {"surface_energy_J_per_m2": null, "work_function_eV": null}, "ground_state": {"method": "r²SCAN", "program": "dft", "energy_above_hull_meV_per_atom": 0, "magnetic_order": "ferromagnetic", "kind_of_order_is_decided_in_this_method": false}, "notes_on_the_results": {"notes": ["The slab, or the cell that it's set against, may not have kept the crystal's state of spins and orbitals. So its figures are unreliable, and none is given as a value.", "The cut breaks 12.1 Ce–S (3.07 to 3.08 Å) bonds per nm², besides 4.0 Ce–S (3.79 Å) contacts, for the two new faces together.", "The remaining notes are on the crystal's structure and ground state.", "The magnetic order is undecided, since the lowest states are too close to rank with confidence."], "on_the_method": {"known_error": "None applies, since it gives no value."}}, "run_times": {"this_property": ["The learned potential PET-OMat, first guess at the structure, which DFT may not use (28 atoms): 12 s on 4 vCPUs (AMD EPYC).", "The learned potential PET-OMat, screening and relaxations of candidate slabs, 4 runs: from 32 s (at most 96 atoms, 1 face) to 3.6 min (at most 96 atoms, 13 faces) on 16 vCPUs (Intel Xeon), summing to 6.7 min.", "r²SCAN relaxation in a fixed cell, with its SCF unconverged, 4 runs (27 k-points, spin-polarised, cell with vacuum): from 7.7 min (28 atoms) to 84 min (56 atoms) on 16 vCPUs (AMD EPYC), summing to 2.8 h.", "r²SCAN relaxation in a fixed cell, 2 runs (28 atoms, 27 k-points, spin-polarised, cell with vacuum): 33 min (6 steps) and 49 min (8 steps) on 32 vCPUs (AMD EPYC).", "r²SCAN single point, with its SCF unconverged, 2 runs (28 atoms, 70 k-points, spin-polarised, cell with vacuum): 18 to 36 min each on 16 vCPUs (AMD EPYC).", "r²SCAN single point, 2 runs (28 atoms, 70 k-points, spin-polarised, cell with vacuum): 30 to 42 min each on 32 vCPUs (AMD EPYC).", "r²SCAN single point, 2 runs (28 atoms, spin-polarised): 19 min (350 k-points) and 23 min (420 k-points) on 16 vCPUs (AMD EPYC).", "r²SCAN relaxation in a fixed cell, out of memory (56 atoms, 27 k-points, spin-polarised, cell with vacuum): 2 s on 32 vCPUs (AMD EPYC).", "Together these used 154 vCPU-hours.", "These runs were for 3 cuts of its faces together."]}}